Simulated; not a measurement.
{"formula": "Mg3Ga2", "space_group": "P4/mbm", "property": "orbital make-up of the electronic states", "method": {"name": "r²SCAN, with Löwdin's projections of the states", "program": "our DFT code", "known_error": "In our tests on 61 crystals, our DFT code and VASP agreed within 0.05 eV on a centre and 1 point on a share nine times in ten, but another choice of orbitals often changes a share by 10 to 60% of itself, and typically moves a centre by 0.1 eV, or by 0.3 for an early metal's d and 0.7 for a metal's p."}, "notes": ["Our DFT code projects the states on free atoms' orbitals, made orthogonal by Löwdin's method, and our own script averages over energy, so counts and shares are approximate.", "A shell's centre is the mean energy of the middle 80% of its filled states, over all its element's atoms, and its marks are the means around their 10% and 90% points. Its count includes its share of the bonds, so a formally empty shell has one too.", "Energies are from the Fermi level, and states are counted down to −17 eV. A shell may have gaps between its marks, so its centre is a mean and needn't be a level. Weight in a distant band can pull a mark far out, and the centre too.", "Densities of states are of both spins, and are converged to about 5%, except beside narrow peaks and in dips. Those at the Fermi level are averaged over about 0.1 eV, so beside a steep edge they take in its tail.", "The rest of the states lies in shells that aren't named, such as most elements' outer s, or in no orbital, as between the atoms. Most metals' empty p shells aren't projected on, so their neighbours' counts and shares take in part of that weight."], "values": {"filled_shells": {"Ga 4s": {"electrons_per_atom": 1.6, "centre_eV": -6.26, "lower_mark_eV": -9.0, "upper_mark_eV": -1.8}, "Ga 4p": {"electrons_per_atom": 3.2, "centre_eV": -2.77, "lower_mark_eV": -6.3, "upper_mark_eV": -0.6}}, "states_at_the_fermi_level_per_eV_per_atom": 0.36, "mean_states_per_eV_per_atom_in_ranges_from_the_fermi_level": {"−1.5 to 0 eV": 0.36, "−0.3 to 0 eV": 0.38, "0 to 0.3 eV": 0.33, "0 to 1.5 eV": 0.36}, "shares_at_the_fermi_level_percent": {"Ga 4p": 57, "Ga 4s": 7, "the rest": 36}, "states_at_the_fermi_level_per_eV_per_atom_of_its_element": {"Ga 4s": 0.064, "Ga 4p": 0.51}}, "structure": {"cell": {"a": 7.327, "c": 3.696}, "sites": [["Mg", "2a", 0, 0, 0], ["Mg", "4h", 0.1741, 0.6741, 0.5], ["Ga", "4g", 0.3749, 0.8749, 0]], "relaxed_in": "r²SCAN", "starting_structure": "a calculated one from the Alexandria database"}, "ground_state": {"method": "r²SCAN", "program": "our DFT code", "energy_above_hull_meV_per_atom": 37, "magnetic_order": "none"}, "notes_on_the_results": {"notes": ["Within 1.5 eV of the Fermi level the density of states, per eV and atom and averaged over about 0.1 eV, is highest (0.44) at +1.40 eV. Within 1.5 eV of the Fermi level it is lowest (0.31) at +0.65 eV."]}, "run_times": {"this_property": ["Our DFT code, r²SCAN single point with density of states (10 atoms, 250 k-points, 1,458-point k-mesh for the density of states): 13 s on 16 vCPUs (AMD EPYC)."]}}